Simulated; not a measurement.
{"formula": "CsPuSn2Br8", "space_group": "P-1", "property": "relaxed structure and formation energy", "method": {"name": "r²SCAN+rVV10", "program": "dft", "known_error": "On compounds of Pa to Cm in our tests, with or without rVV10, it missed over 50 measured formation enthalpies by 0.07 to 0.08 eV per atom and 147 volumes by 2.2% on average."}, "notes": ["A learned potential took the relaxation's first steps, and DFT finished it. No distortion of lower symmetry was looked for, except any that an order of spins or orbitals brings, so the crystal may be unstable against one.", "The values with spin–orbit coupling rest on a further run, with no atom moved and the spins started along c. All the others leave it out. With Pa to Cm we haven't tested the coupling's effect on the formation energy against measurement, and it can differ much between functionals and between programs.", "The hull is built from a list of measured and predicted phases of these elements, in the same method. Most of those were relaxed by a learned potential and then loosely by DFT, which in a few left the potential's cell as it was.", "In our tests the cohesive energies of Th to Cm missed by up to 1 eV per atom.", "The density takes Pu's mass number as 244.", "A label such as Br1 counts that element's sites, in the structure's order.", "Our list of phases has no other structure of this formula, so none was compared.", "A partly filled 5f shell has several states in r²SCAN, and a calculation can end in one that is up to 0.1 eV per atom above the lowest, with another gap and another ranking of the magnetic orders.", "The moments on plutonium are the spins alone, without the orbital moment, which opposes the spin and is usually as large or larger. The real moments on plutonium, and their order, may be quite different, or they may vanish. With five 5f electrons plutonium's real moment is about 1 μB at most, and with six it is zero, so a larger spin here doesn't mean a larger real moment.", "Plutonium has no stable isotope, so this crystal is radioactive.", "With spin–orbit coupling a gap in r²SCAN+rVV10 is usually too narrow, so it needn't be nearer the real one than the gap without.", "r²SCAN+rVV10 can choose the wrong magnetic order, or give one to a crystal that really has none."], "caution": "Some of these results are doubtful; see the notes after them.", "structure": {"cell": {"a": 6.683, "b": 6.872, "c": 9.843, "alpha": 79.86, "beta": 82.4, "gamma": 89.55}, "sites": [["Cs", "1a", 0, 0, 0], ["Pu", "1b", 0, 0, 0.5], ["Sn", "2i", 0.5046, 0.5243, 0.2434], ["Br", "2i", 0.2504, 0.355, 0.4821], ["Br", "2i", 0.2727, 0.8869, 0.2822], ["Br", "2i", 0.2562, 0.8391, 0.7022], ["Br", "2i", 0.2317, 0.4472, 0.0834]], "relaxed_in": "r²SCAN+rVV10", "before_relaxation": {"source": "a calculated one from the Alexandria database", "space_group": "P-1", "cell": {"a": 6.969, "b": 7.325, "c": 9.841, "alpha": 83.67, "beta": 85.88, "gamma": 86.95}, "sites": [["Cs", "1a", 0, 0, 0], ["Pu", "1b", 0, 0, 0.5], ["Sn", "2i", 0.4799, 0.4841, 0.2517], ["Br", "2i", 0.2347, 0.3252, 0.4704], ["Br", "2i", 0.2507, 0.8426, 0.2959], ["Br", "2i", 0.2588, 0.8539, 0.7049], ["Br", "2i", 0.2605, 0.3985, 0.0548]]}}, "values": {"formation_energy_eV_per_atom": -1.353, "energy_above_hull_meV_per_atom": 82, "cohesive_energy_eV_per_atom": 3.29, "band_gap_eV": 1.03, "gap_is_direct": true, "least_direct_gap_eV": 1.03, "density_g_per_cm3": 4.72, "volume_Å3_per_atom": 36.75, "magnetic_order": "ferromagnetic", "kind_of_order_is_decided_in_this_method": false, "net_moment_μB_per_formula_unit": 5.0, "formation_energy_with_spin_orbit_eV_per_atom": -1.337, "band_gap_with_spin_orbit_eV": 0.87, "dimensions_of_bonding": 3, "is_polar": false, "nearest_neighbours_Å": {"Sn–Br": 2.68, "Pu–Br": 2.84, "Cs–Br": 3.49}, "neighbours": {"Cs": "8 Br at 3.49 to 4.08 Å", "Pu": "6 Br (2 at 2.84, 2 at 2.87 and 2 at 2.94 Å) [PuBr₆ octahedron, angles 82 to 98°]", "Sn": "5 Br (4 at 2.68 to 2.98 and 1 at 3.43 Å) [1 more Br at 3.56 Å]", "Br1": "1 Sn at 2.79 Å and 1 Pu at 2.94 Å", "Br2 and Br3": "1 Pu at 2.84 to 2.87 Å, 1 Sn at 2.96 to 2.98 Å and 1 Cs at 3.49 to 3.54 Å", "Br4": "2 Sn at 2.68 and 3.43 Å and 2 Cs at 3.72 and 4.08 Å"}, "lowest_mixture_of_other_formulas": [{"formula": "CsPu2Br7", "space_group": "Pnma", "share_of_atoms": 0.417, "formation_energy_eV_per_atom": -1.999, "structure_is_by_analogy": true}, {"formula": "CsSn2Br5", "space_group": "I4/mcm", "share_of_atoms": 0.333, "formation_energy_eV_per_atom": -1.18, "structure_is_from": "the Materials Project"}, {"formula": "SnBr2", "space_group": "Pnma", "share_of_atoms": 0.25, "formation_energy_eV_per_atom": -0.832, "structure_is_from": "the Materials Project"}], "energy_above_that_mixture_meV_per_atom": 82}, "notes_on_the_results": {"notes": ["The crystal's relaxation moved far from the starting structure.", "Through its 6 Br, Pu shares corners with 6 Sn. Through its 5 Br, Sn shares an edge with 1 Sn, and corners with 3 Pu. That count leaves out Cs.", "The formation energy is relative to bcc Cs, distorted δ-Pu (not its usual form, antiferromagnetic in r²SCAN+rVV10, unlike the real metal), grey Sn and solid Br₂.", "The magnetic order is undecided, since the lowest states are too close to rank with confidence.", "The band gap is direct, at the zone-boundary point k = (0, 0, 0.5). Both edges of the gap belong to the majority spin. The valence bands are as high at Γ, to within 0.01 eV. The conduction bands are as low at the zone-boundary point k = (0.5, 0.5, 0.5), to within 0.01 eV. r²SCAN puts the filled 5f levels of plutonium too high and the empty ones too low, so the real gap may be much wider than r²SCAN's, as it was by 1.5 to 2 eV in our tests of three dioxides. Here k is in the reciprocal axes of the conventional cell."]}, "run_times": {"relaxation_and_ground_state": ["The learned potential PET-OMat, first guess at the structure, which DFT may not use (12 atoms): 7 s on 4 vCPUs (AMD EPYC).", "r²SCAN+rVV10 single point, 15 runs (spin-polarised): from 42 s (24 atoms, 8 k-points, light settings) to 7.1 min (24 atoms, 24 k-points, light settings) on 16 vCPUs (Intel Xeon), summing to 27 min.", "r²SCAN+rVV10 single point, 6 runs (12 atoms, spin-polarised, light settings): from 65 s to 1.7 min (both of those: 18 k-points) on 4 vCPUs (Intel Xeon), summing to 8.4 min.", "r²SCAN+rVV10 single point (24 atoms, 48 k-points, spin-polarised): 15 min on 32 vCPUs (Intel Xeon).", "r²SCAN+rVV10 relaxation, 4 runs (spin-polarised): from 5.8 min (12 atoms, 96 k-points, 2 steps) to 17 min (12 atoms, 24 k-points, 27 steps) on 16 vCPUs (Intel Xeon), summing to 42 min.", "r²SCAN+rVV10 relaxation (24 atoms, 48 k-points, spin-polarised, 4 steps): 28 min on 32 vCPUs (Intel Xeon).", "r²SCAN+rVV10 single point with band energies, 3 runs (12 atoms, spin-polarised): from 2.1 min (18 k-points, bands at 17 k-points) to 18 min (96 k-points, bands at 115 k-points) on 16 vCPUs (Intel Xeon), summing to 37 min.", "r²SCAN+rVV10+SOC single point with band energies, 2 runs (12 atoms, 18 k-points): 5.2 min (bands at 17 k-points) and 58 min (with a search for the band edges over many further k-points) on 16 vCPUs (Intel Xeon).", "Together these used 69 vCPU-hours."]}}